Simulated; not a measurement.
{"formula": "Sc(OH)Br2·5H2O", "space_group": "P-1", "property": "orbital make-up of the electronic states", "method": {"name": "r²SCAN+rVV10, with Löwdin's projections of the states", "program": "our DFT code", "known_error": "In our tests on 61 crystals, our DFT code and VASP agreed within 0.05 eV on a centre and 1 point on a share nine times in ten, but another choice of orbitals often changes a share by 10 to 60% of itself, and typically moves a centre by 0.1 eV, or by 0.3 for an early metal's d and 0.7 for a metal's p."}, "notes": ["Our DFT code projects the states on free atoms' orbitals, made orthogonal by Löwdin's method, and our own script averages over energy, so counts and shares are approximate.", "A shell's centre is the mean energy of the middle 80% of its filled states, over all its element's atoms, and its marks are the means around their 10% and 90% points. Its count includes its share of the bonds, so a formally empty shell has one too.", "What a shell has below the lowest energy that is counted, as in the 2s bands of N, O and F, is left out, so its count can be short.", "Energies are from the valence-band top, and states are counted down to −12 eV. A shell may have gaps between its marks, so its centre is a mean and needn't be a level. Weight in a distant band can pull a mark far out, and the centre too.", "The shares of the highest filled and the lowest empty state are means over any states that are degenerate with them. Those within 0.3 eV can differ, since a flatter band nearby can outweigh that state.", "The rest of the states lies in shells that aren't named, such as most elements' outer s, or in no orbital, as between the atoms. Most metals' empty p shells aren't projected on, so their neighbours' counts and shares take in part of that weight.", "The d shell of Sc is wide enough to take in part of the neighbours' states, so its weight in the filled states can be too high.", "These states are calculated without spin–orbit coupling, which would split Br 4p.", "The remaining notes are on the crystal's structure and ground state.", "In a crystal of molecules, the gap in r²SCAN+rVV10 was typically 35 to 45% narrower than by G₀W₀ in our tests."], "values": {"filled_shells": {"Sc 3d": {"electrons_per_atom": 1.1, "centre_eV": -3.87, "lower_mark_eV": -6.3, "upper_mark_eV": -1.9}, "O 2p": {"electrons_per_atom": 5.0, "centre_eV": -4.39, "lower_mark_eV": -8.1, "upper_mark_eV": -1.6}, "H 1s": {"electrons_per_atom": 0.4, "centre_eV": -7.21, "lower_mark_eV": -8.3, "upper_mark_eV": -3.5}, "Br 4p": {"electrons_per_atom": 5.6, "centre_eV": -0.84, "lower_mark_eV": -1.6, "upper_mark_eV": -0.2}}, "shares_within_0.3_eV_of_the_valence_band_top_percent": {"Br 4p": 93, "O 2p": 4, "H 1s": 1, "the rest": 1}, "shares_within_0.3_eV_of_the_conduction_band_bottom_percent": {"Sc 3d": 89, "O 2p": 4, "H 1s": 3, "the rest": 4}, "shares_of_the_highest_filled_state_percent": {"Br 4p": 93, "O 2p": 5, "H 1s": 1, "the rest": 1}, "shares_of_the_lowest_empty_state_percent": {"Sc 3d": 49, "H 1s": 22, "O 2p": 4, "the rest": 25}}, "structure": {"cell": {"a": 7.213, "b": 8.293, "c": 8.645, "alpha": 94.16, "beta": 114.64, "gamma": 102.91}, "sites": [["Sc", "2i", 0.1273, 0.1591, 0.1733], ["O", "2i", 0.0269, 0.8998, 0.0929], ["O", "2i", 0.0513, 0.9189, 0.6829], ["O", "2i", 0.0494, 0.6511, 0.8882], ["O", "2i", 0.2953, 0.3572, 0.41], ["O", "2i", 0.3709, 0.3275, 0.1223], ["O", "2i", 0.4037, 0.083, 0.3417], ["H", "2i", 0.0359, 0.5541, 0.8092], ["H", "2i", 0.0455, 0.8223, 0.1739], ["H", "2i", 0.0689, 0.8424, 0.6013], ["H", "2i", 0.1586, 0.0261, 0.7125], ["H", "2i", 0.1875, 0.6762, 0.9892], ["H", "2i", 0.2563, 0.4609, 0.4265], ["H", "2i", 0.3477, 0.3234, 0.5231], ["H", "2i", 0.3849, 0.3068, 0.0155], ["H", "2i", 0.4265, 0.4484, 0.1664], ["H", "2i", 0.4239, 0.9756, 0.3096], ["H", "2i", 0.4545, 0.8392, 0.5877], ["Br", "2i", 0.1169, 0.6826, 0.4084], ["Br", "2i", 0.4691, 0.2522, 0.7923]], "relaxed_in": "r²SCAN+rVV10", "starting_structure": "a measured one from the Crystallography Open Database"}, "ground_state": {"method": "r²SCAN+rVV10", "program": "our DFT code", "energy_above_hull_meV_per_atom": 0, "magnetic_order": "none"}, "run_times": {"this_property": ["Our DFT code, r²SCAN+rVV10 single point with density of states (40 atoms, 4×4×4 k-mesh, 441-point k-mesh for the density of states): 95 s on 16 vCPUs (AMD EPYC)."]}}